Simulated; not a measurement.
{"material": "amorphous Si₆₄N₂₂H₁₄ at 2.447 g/cm³", "family": "covalent amorphous films", "design": {"base": "Si", "second": "H", "second_percent": 14, "third": "N", "third_percent": 22, "fourth": null, "fourth_percent": 0, "packing": 99}, "nominal_atomic_percent": {"H": 14.0, "N": 22.0, "Si": 64.0}, "method": "Learned potentials (NEPs) cooled 6 melts of about 111 atoms (starting temperature 3000 to 3400 K) at 6.6 to 110 K/ps, at the design's density. Of several coolings of each, the amorphous one of lowest energy was annealed by the learned potential PET-MAD. The amorphous ones were 6 from NEP89. r²SCAN+rVV10 then relaxed each glass's atoms at 0 K. Springs hindered gas molecules from forming while it was hot, and where there is Si they also hinder any O from bonding to C or H. The density is an input. So fast a quench leaves far more dangling bonds than a real film has, and the composition may really crystallise or unmix. VASP then calculated the cells in r²SCAN+rVV10 at one k-point, without spin. A cell counts as relaxed if no force is over 0.15 eV/Å. A learned potential proposes how the ions follow a strain or a field, and directions in which it slides are pinned. That can leave one cell's modulus a fifth too high. The moduli are Voigt's averages, an upper bound. Neighbours are counted within 0.4 Å of the sum of their covalent radii but not across four-membered rings, and their means are over the atoms other than hydrogen. The mean bond length averages each kind of bond's median, and leaves out bonds to hydrogen. The formation energy is from the elements' crystals and molecules, whose runs had their own cutoff and k-meshes, with no correction. The electrons' responses are plain r²SCAN's. The spectrum is of independent electrons on a finer mesh, with the empty bands raised by HSE06's shift. The index is at 633 nm, from ε∞ in a finite field, with that spectrum's dispersion. A defect's absorption can pull a cell's index below √ε∞.", "check_against_measurements": {"summary": "Against measurements on deposited films, at their measured densities, this method's mean error, and its root-mean-square error in a change, were: Young's modulus 15% high and 31% (9 cases, and 4 with no value); index 31% high and 76% (10 cases, and 7 with no value); dielectric constant κ 4% low and 23% (13 cases, and 1 with no value). Over amorphous materials of all sorts, they were 1% high and 2% for 50 bond lengths, and 1% high and 13% for 53 coordination numbers. The index did no better than predicting no change. No formation energy or thermal conductivity was compared.", "properties": {"Young's modulus": {"bar": "missed, with an error in a change of 31%, against a bar of 22% and 143% for predicting no change", "least_change_taken_as_resolved": "37%"}, "dielectric constant κ": {"bar": "missed, with an error in a change of 23%, against a bar of 15% and 40% for predicting no change", "least_change_taken_as_resolved": "27%"}, "mean bond length": {"bar": "missed, with an error in a change of 2.7% among films, against a bar of 2% and 22% for predicting no change", "least_change_taken_as_resolved": "4%"}, "mean coordination number": {"bar": "missed, with an error in a change of 13% (15% among films), against a bar of 10% and 69% for predicting no change", "least_change_taken_as_resolved": "17%"}}, "failed": {"refractive index": "an error in a change of 76%, against a bar of 3.5% and 18% for predicting no change"}}, "caution": "Some of these results are doubtful; see the notes after them.", "density_g_per_cm3": {"mean": 2.447, "standard_error": 0.0, "cells": 6}, "youngs_modulus_gpa": {"mean": 128.234, "standard_error": 2.82, "cells": 6}, "refractive_index": {"mean": 3.481, "standard_error": 0.05, "cells": 3}, "static_dielectric_constant": {"mean": 13.961, "standard_error": 0.591, "cells": 3}, "mean_coordination": {"mean": 3.744, "standard_error": 0.009, "cells": 6}, "mean_bond_length_angstrom": {"mean": 2.095, "standard_error": 0.005, "cells": 6}, "formation_energy_ev_per_atom": {"mean": -0.23, "standard_error": 0.012, "cells": 6}, "pressure_gpa": {"mean": 1.609, "standard_error": 0.415, "cells": 6}, "reuss_lower_bound_on_youngs_modulus_gpa": 124.938, "neighbours": {"H": {"N": {"number": 0.043, "median_distance_angstrom": 1.025}, "Si": {"number": 0.978, "median_distance_angstrom": 1.484}}, "N": {"H": {"number": 0.027, "median_distance_angstrom": 1.025}, "Si": {"number": 2.98, "median_distance_angstrom": 1.743}}, "Si": {"H": {"number": 0.213, "median_distance_angstrom": 1.484}, "N": {"number": 1.026, "median_distance_angstrom": 1.743}, "Si": {"number": 2.759, "median_distance_angstrom": 2.357}}}, "notes_on_the_results": {"remarks": ["Cell 3 gave no response to a field. Its gap in r²SCAN is under 0.25 eV, which is too narrow for a finite field.", "Cell 1's response to a field is kept, but is doubtful. Its gap in r²SCAN is under 0.25 eV on the spectrum's finer mesh, and defect levels often inflate such a cell's ε∞, which here is 10.8.", "Where a cell's gap on that mesh is over 0.25 eV, ε∞ is 10.7, 11.3.", "HSE06's highest filled and lowest empty levels at Γ, which may be a defect's, lie 0.83, 1.02, 0.26, 0.86 eV apart in the cells. It puts the six levels on each side of the gap 0.41 eV further apart, on average, than r²SCAN does.", "The cells' own indices are 3.391, 3.562, 3.490.", "These cells' mean spectrum absorbs at the index's wavelength (α is about 100,000 cm⁻¹), so that figure is the real part."]}, "run_times": ["melt and quenches on learned NEPs in LAMMPS, and an anneal on PET-MAD-S 1.6, 6 runs (111 to 112 atoms): 6,137 to 6,366 s each on 4 vCPUs (AMD EPYC).", "r²SCAN+rVV10 relaxation in VASP, 6 runs (111 to 112 atoms): 428 to 1,588 s each on 16 vCPUs (AMD EPYC, Intel Xeon).", "r²SCAN response to a field in VASP, 3 runs (111 atoms): 1,666 to 2,311 s each on 16 vCPUs (AMD EPYC).", "r²SCAN+rVV10 force constants in VASP, 3 runs (111 atoms): 417 to 959 s each on 16 vCPUs (AMD EPYC, Intel Xeon).", "r²SCAN+rVV10 elastic constants in VASP, 6 runs (111 to 112 atoms): 674 to 1,329 s each on 16 vCPUs (AMD EPYC, Intel Xeon).", "HSE06 levels in VASP, 4 runs (111 atoms): 94 to 150 s each on 16 vCPUs (AMD EPYC, Intel Xeon).", "r²SCAN optical spectrum in VASP, 4 runs (111 atoms): 573 to 745 s each on 16 vCPUs (AMD EPYC).", "r²SCAN response to a field in VASP, with no result: 54 s on 16 vCPUs (Intel Xeon)."]}